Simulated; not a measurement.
{"formula": "MgPd2PtO6", "space_group": "Cmmm", "property": "point defect", "of": {"defect": "Pt on Pd's site"}, "method": {"name": "r²SCAN supercell at one k-point, searched from several starting structures in PBEsol, relaxed in VASP, given its energies by single points in our DFT code, corrected for its size, and set against HSE06's band edges", "program": "VASP 6.6.1 for the supercells' structures, with our DFT code for their energies, our DFT code for the band edges and the permittivity, and pydefect 0.10.1 for the correction", "known_error": "This sort of defect wasn't checked systematically, but donors' levels deeper than 0.1 eV were 0.4 eV from measured ones on average, and anion vacancies' 0.6 eV; formation energies were 0.5 eV off for Schottky and Frenkel pairs, nearly all in halides, and a like calculation of neutral oxygen vacancies was 0.8 eV off; those tests had no host whose gap r²SCAN closes. All those tests but the oxygen vacancies' had VASP's energies for the supercells, and not our DFT code's. The cells weren't relaxed again in our DFT code, which would usually change the energies only slightly."}, "notes": ["Charges from 0 to −4 were calculated, in a supercell of 80 atoms whose images lie 9.5 Å apart. There, at one mean-value k-point, away from Γ, VASP relaxed 13 defect structures with PBEsol, and then, with r²SCAN, the best at each charge that the defect held. A relaxation stops, often at its first step in the second functional, once it is predicted to gain under 4 meV more in the first or 8 meV in the second, and that gain is counted. One that runs out of steps may have up to 50 meV left. The size correction (after Kumagai and Oba) uses a static permittivity of 18 to 28 by axis, from our DFT code's perturbation theory with r²SCAN. That functional gives this crystal a direct gap of only 0.07 eV, so the permittivity is a rough one, from a coarse k-mesh that avoids the points of high symmetry.", "Each charge's spin was chosen at a k-point that splits degenerate levels, and in PBEsol unless another came close there, so a higher one may be the true one. Only the nearest neighbours are listed, so longer bonds may be left out."], "caution": "Some of these results are doubtful; see the notes after them.", "values": {"host_band_gap_eV": 0.49, "stable_charges": [0], "further_charges_may_be_stable": true, "transition_levels": [], "formation_energy_with_fermi_level_at_valence_band_top_eV": {"0": 0.06}, "formation_energy_with_fermi_level_in_mid_gap_eV": 0.06, "growth_for_these_energies": {"chemical_potentials_from_elements_at_0_K_eV": {"Pt": -1.12, "Pd": -0.66}, "in_equilibrium_with": ["the phases into which the crystal would decompose, in its place", "solid MgPd₃O₆ (structure by analogy)", "solid MgPdPt₂O₆ from OQMD", "solid PdO from the Materials Project", "solid Mg₆PdO₈ (structure by analogy)"]}}, "structure": {"cell": {"a": 7.094, "b": 9.887, "c": 3.153}, "sites": [["Mg", "2a", 0, 0, 0], ["Pd", "4f", 0.25, 0.25, 0.5], ["Pt", "2b", 0.5, 0, 0], ["O", "4j", 0, 0.149, 0.5], ["O", "8p", 0.2101, 0.3737, 0]], "relaxed_in": "r²SCAN", "starting_structure": "a calculated one from the Open Quantum Materials Database"}, "ground_state": {"method": "r²SCAN", "program": "our DFT code", "energy_above_hull_meV_per_atom": 39, "magnetic_order": "none"}, "notes_on_the_results": {"notes": ["Aligned by the mean electrostatic potential, HSE06's valence-band top lies 0.32 eV below r²SCAN's, and its conduction-band bottom 0.16 eV above r²SCAN's, whose gap is 0.01 eV with the supercell's settings. Since its bands meet or nearly do, r²SCAN's edges needn't be the same states as HSE06's, so whatever rests on them is rough. Spin–orbit coupling is left out, and may narrow that gap by up to a few tenths of an eV. Unless it is said below, a deep level stays put while those edges move, so its depth changes by that edge's shift.", "The formation energies and levels are from single points in our DFT code with r²SCAN, at the same k-point, on the structures that VASP relaxed: the perfect cell's and the defect's at a charge of 0. The elements' energies are our DFT code's too, as the chemical potentials are. The structures, the spins and the orbitals that decide which states count are VASP's. So are r²SCAN's own gap and band edges above.", "The defect is neutral at every Fermi level, with no level in the gap.", "At a charge of 0, it has 6 O at 2.01 to 2.04 Å, where Pd had 6 O at 2.02 Å.", "By these energies the crystal can't form from O₂ at 1000 K and 1 bar (−1.10 eV for O), so, of the growths that its competing phases allow, the one that needs the least of that gas is taken, whether or not it is the best. These energies put the crystal 39 meV per atom above its competing phases of other formulas, so it is taken as level with them, which narrows the chemical potentials' range or fixes them.", "Where Pt has a partly filled d or f shell, its levels are less sure, since r²SCAN misplaces such a shell. No run was made at a positive charge, since the search stops where PBEsol shows no level of the defect's own for more holes, so such a state isn't ruled out.", "The remaining notes are on the crystal's structure and ground state.", "In r²SCAN, a gap as narrow as this crystal's is often half the real one, or less.", "Spin–orbit coupling takes the ground state's density of states at the Fermi level from 0.00 to 0.06 per eV per atom."]}, "run_times": {"this_property": ["Our DFT code, r²SCAN single point, 4 runs: from 8 s (10 atoms, 105 k-points) to 30 s (80 atoms, 1 k-point) on 4 vCPUs, summing to 72 s.", "Our DFT code, HSE06 single point with band energies, 2 runs (10 atoms, 150 k-points, bands at 4 k-points): 76 to 77 s each on 16 vCPUs (AMD EPYC).", "Our DFT code, HSE06 single point (10 atoms, 150 k-points): 38 s on 16 vCPUs (AMD EPYC).", "Our DFT code, r²SCAN single point with band energies (10 atoms, 189 k-points, bands at 4 k-points): 9 s on 4 vCPUs (AMD EPYC).", "Our DFT code, r²SCAN DFPT permittivity and Born charges with their ground state (10 atoms, 105 k-points): 1.7 min on 16 vCPUs (AMD EPYC).", "Our DFT code, r²SCAN DFPT Γ-point phonons with their ground state (10 atoms, 105 k-points): 9.4 min on 16 vCPUs (AMD EPYC).", "pydefect, finite-size charge corrections, 10 runs: 2 s each on 4 vCPUs (Intel Xeon), summing to 20 s.", "Its runs, timed or not, include those on the perfect crystal, and any on an element, but not those behind its hull of competing phases."]}}